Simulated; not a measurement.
{"formula": "Ba3Zr2S7", "space_group": "P4_2/mnm", "property": "refractive index and optical absorption", "method": {"name": "r²SCAN+rVV10 by independent particles, moved to HSE06's gap, without excitons, local fields, phonons or spin–orbit coupling", "program": "dft", "known_error": "In our tests on 54 crystals with direct gaps over 1.2 eV, it missed the refractive index measured below the gap by 3% on average, while Abbe numbers were about a quarter too high, and absorption near the edge was often only half the measured."}, "notes": ["The onsets share the error of HSE06's gap. In our tests on 150 semiconductors to which it gave 1 to 4 eV, HSE06 missed the measured gap by 0.3 eV on average, and was up to about 1 eV too narrow in ionic ones."], "caution": "Some of these results are doubtful; see the notes after them.", "structure": {"cell": {"a": 7.094, "c": 25.373}, "sites": [["Ba", "4f", 0.2455, 0.2455, 0], ["Ba", "8j", 0.2624, 0.2624, 0.1813], ["Zr", "8j", 0.2506, 0.2506, 0.4002], ["S", "4e", 0, 0, 0.1111], ["S", "4e", 0, 0, 0.4176], ["S", "4g", 0.2087, 0.7913, 0], ["S", "8h", 0, 0.5, 0.0956], ["S", "8j", 0.2174, 0.2174, 0.3019]], "relaxed_in": "r²SCAN+rVV10", "starting_structure": "a measured one from the Crystallography Open Database"}, "values": {"refractive_index_at_long_wavelengths": 2.62, "electronic_permittivity": 6.85, "refractive_index_at_589_nm": 2.99, "refractive_index_at_589_nm_by_polarisation": {"across c": 3.01, "along c": 2.96}, "birefringence_at_long_wavelengths": 0.018, "birefringence_at_589_nm": 0.048, "abbe_number": null, "onset_of_direct_absorption_at_1_per_μm_eV": 1.79, "onset_above_band_gap_eV": 0.22, "onset_of_direct_absorption_at_10_per_μm_eV": 2.62, "direct_absorption_at_589_nm_per_μm": 1.7, "efficiency_of_an_ideal_solar_cell_0.5_μm_thick_by_direct_absorption_percent": 22.1}, "ground_state": {"method": "r²SCAN+rVV10", "program": "dft", "energy_above_hull_meV_per_atom": 0, "magnetic_order": "none"}, "notes_on_the_results": {"notes": ["Every transition is moved up by 0.48 eV, which makes the least direct gap 1.65 eV, as in HSE06. The band gap in HSE06 is 1.58 eV, and without phonons nothing is absorbed between the two.", "The transition across r²SCAN+rVV10's least direct gap, at Γ, is forbidden or nearly so: its Kane energy 2|p|²/m is under 0.01 eV. The first transition at that point whose mean Kane energy is 1 eV or more lies 0.15 eV higher.", "Some polarisation reaches 1 per μm at 1.78 eV, and at 2.41 eV all of them do, a spread of 0.63 eV. By axis, it is first reached at 1.78 eV across c and 2.41 eV along c.", "Up to 9 eV, the mean ε₂, smoothed by 0.1 eV, has peaks of 6.5 at 3.3 eV, 8.6 at 4.0 eV and 7.4 at 6.9 eV.", "Light of 589 nm lies above the direct gap, so the index there is the real part of a complex one, which we haven't tested and which can change fast with the wavelength. The mean index rises by 0.3593 from 656 to 486 nm, for an Abbe number of 5.5, which doesn't count, since the crystal absorbs at or near those wavelengths.", "Sunlight (AM1.5G) offers 26.4 mA/cm² above the band gap of 1.58 eV, of which a film 500 nm thick on a mirror, with no reflection at its front, absorbs 19.0 by direct transitions. With only the radiative loss of a perfect absorber with that gap, a film's efficiency would be 22.1%.", "The remaining notes are on the crystal's structure and ground state.", "At its size, the gap in r²SCAN+rVV10 is typically 20 to 40% too narrow, by our tests, and can be under half the real one."]}, "run_times": {"this_property": ["HSE06 single point with band energies (48 atoms, 9 k-points, bands at 6 k-points): 49 s on 32 vCPUs (AMD EPYC).", "r²SCAN+rVV10 single point with independent-particle optics, 2 runs (48 atoms, 16 k-points): 51 s (1 k-point for the optics, 172 empty bands) and 45 min (328 empty bands, k·p interpolation between the k-points) on 16 vCPUs (Intel Xeon).", "Together these used 13 vCPU-hours."]}}